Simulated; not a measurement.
{"formula": "CaSi(BO3)2", "space_group": "R-3", "property": "relaxed structure and formation energy", "method": {"name": "r²SCAN", "program": "dft", "known_error": "On oxides and halides in our tests, it missed measured formation enthalpies by 0.07 eV per atom and volumes by 1% on average. Its competing phases and elements may have used any of our builds. Put on one zero, their energies agreed within 0.13 meV per atom in nine of ten, but about one magnetic run in fifty ended in another state."}, "notes": ["A learned potential took the relaxation's first steps, and DFT finished it. No distortion of lower symmetry was looked for, except any that an order of spins or orbitals brings, so the crystal may be unstable against one.", "The hull is built from a list of measured and predicted phases of these elements, in the same method. Most of those were relaxed by a learned potential and then loosely by DFT, which in a few left the potential's cell as it was.", "Our list of phases has no other structure of this formula, so none was compared.", "The gap in r²SCAN is typically 20 to 30% too narrow, by our tests."], "structure": {"cell": {"a": 4.616, "c": 15.314}, "sites": [["Ca", "3a", 0, 0, 0], ["Si", "3b", 0, 0, 0.5], ["B", "6c", 0, 0, 0.2307], ["O", "18f", 0.0102, 0.4048, 0.9016]], "relaxed_in": "r²SCAN", "before_relaxation": {"source": "a calculated one from the Open Quantum Materials Database", "space_group": "R-3", "cell": {"a": 4.622, "c": 15.164}, "sites": [["Ca", "3a", 0, 0, 0], ["Si", "3b", 0, 0, 0.5], ["B", "6c", 0, 0, 0.2314], ["O", "18f", 0.0103, 0.4028, 0.9025]]}}, "values": {"formation_energy_eV_per_atom": -2.902, "energy_above_hull_meV_per_atom": 68, "cohesive_energy_eV_per_atom": 6.52, "band_gap_eV": 6.73, "gap_is_direct": false, "least_direct_gap_eV": 6.85, "density_g_per_cm3": 3.27, "volume_Å3_per_atom": 9.42, "magnetic_order": "none", "dimensions_of_bonding": 3, "is_polar": false, "nearest_neighbours_Å": {"B–O": 1.37, "Si–O": 1.79, "Ca–O": 2.38}, "neighbours": {"Ca": "6 O at 2.38 Å [CaO₆ octahedron, angles 84 to 96°; 6 more O at 3.15 Å]", "Si": "6 O at 1.79 Å [SiO₆ octahedron]", "B": "3 O at 1.37 Å", "O": "1 B at 1.37 Å, 1 Si at 1.79 Å (B–O–Si 127°) and 1 Ca at 2.38 Å"}, "shortest_distances_of_other_pairs_Å": {"Ca–Si": 3.69}, "lowest_mixture_of_other_formulas": [{"formula": "CaSi2B2O8", "space_group": "Pnma", "share_of_atoms": 0.65, "formation_energy_eV_per_atom": -2.988, "structure_is_from": "the Materials Project"}, {"formula": "CaB2O4", "space_group": "Pccn", "share_of_atoms": 0.35, "formation_energy_eV_per_atom": -2.935, "structure_is_from": "the Materials Project"}], "energy_above_that_mixture_meV_per_atom": 68}, "notes_on_the_results": {"notes": ["Through its 6 O, Ca shares corners with 6 Si and 6 B. Through its 6 O, Si shares corners with 6 Ca and 6 B. Through its 3 O, B shares corners with 3 Ca and 3 Si.", "The formation energy is relative to fcc Ca, diamond Si, α-rhombohedral B and O₂ molecules.", "No moments survive from a start with parallel spins.", "The band gap is indirect, from a point near k = (0.51, −0.47, 0.11) to the zone-boundary point k = (0, 0, 1.5). The least direct gap lies at the zone-boundary point k = (0, 0, 1.5). Here k is in the reciprocal axes of the conventional cell."]}, "run_times": {"relaxation_and_ground_state": ["The learned potential PET-MAD, first guess at the structure, which DFT may not use (10 atoms): 10 s on 4 vCPUs (AMD EPYC).", "r²SCAN single point, 2 runs (10 atoms): 7 s (100 k-points, spin-polarised) and 9 s (448 k-points) on 4 vCPUs (AMD EPYC).", "r²SCAN relaxation (10 atoms, 100 k-points, 6 steps): 10 s on 4 vCPUs (AMD EPYC).", "r²SCAN single point with band energies, 4 runs (10 atoms, 100 k-points): from 6 s (bands at 7 k-points) to 13 s (bands at 140 k-points) on 4 vCPUs (AMD EPYC), summing to 34 s.", "Together these used 4.7 vCPU-minutes."]}}